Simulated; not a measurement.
{"formula": "YbZn11", "space_group": "I4_1/amd", "property": "plasma frequency and Fermi velocity", "method": {"name": "r²SCAN", "program": "The DFT code and BoltzTraP2 26.3.1", "known_error": "In our tests on 28 metals, its plasma frequencies missed the measured ones by 13% in the median and were mostly too high, most of all in the magnets Fe and FeSn, at 1.7 and 2.6 times the measured."}, "notes": ["BoltzTraP2 interpolated the bands from 430 irreducible k-points. The sums over the Fermi surface are at 300 K, without spin–orbit coupling. The plasma frequency is Drude's, unscreened. All electrons are taken to have one mean free path λ, which isn't calculated. Correlations that make electrons heavier are left out.", "The remaining notes are on the crystal's structure and ground state.", "r²SCAN binds trivalent Yb too weakly, by about 0.6 eV for each Yb atom beyond its usual error, and divalent YbCl₂ by 0.4, in our tests against measurement. It also puts Yb's filled 4f levels too high, which narrows the gap of a compound of divalent Yb or closes it."], "structure": {"origin_choice": 2, "cell": {"a": 10.46, "c": 6.702}, "sites": [["Yb", "4a", 0, 0.75, 0.125], ["Zn", "4b", 0, 0.25, 0.375], ["Zn", "8d", 0, 0, 0.5], ["Zn", "32i", 0.1212, 0.0447, 0.1777]], "relaxed_in": "r²SCAN", "starting_structure": "a calculated one from the Materials Project"}, "values": {"plasma_frequency_eV": 3.89, "rms_fermi_velocity_1e5_m_per_s": 6.64, "resistivity_times_mean_free_path_1e-16_ohm_m2": 23.5, "lowest_plasma_frequency_eV": 3.47, "highest_plasma_frequency_eV": 4.08, "resistivity_times_mean_free_path_along_best_axis_1e-16_ohm_m2": 21.7, "resistivity_times_mean_free_path_along_worst_axis_1e-16_ohm_m2": 28.3}, "ground_state": {"method": "r²SCAN", "program": "dft", "energy_above_hull_meV_per_atom": 0, "magnetic_order": "none"}, "notes_on_the_results": {"notes": ["The plasma frequency is 4.08 eV in the ab plane and 3.47 along c, with a root mean square of 3.89. On their own k-mesh, these sums have 0.20 states per eV and atom at the Fermi level.", "The resistivity times λ is 21.7 × 10⁻¹⁶ Ω m² in the ab plane and 28.3 along c, with a harmonic mean of 23.5.", "The remaining notes are on the crystal's structure and ground state.", "Spin–orbit coupling takes the ground state's density of states at the Fermi level from 0.21 to 0.34 per eV per atom."]}, "run_times": {"this_property": ["r²SCAN single point with band energies, 7 runs (24 atoms, 160 k-points): from 10 s (bands at 36 k-points) to 83 s (bands at 320 k-points) on 16 vCPUs (AMD EPYC), summing to 6.0 min.", "BoltzTraP2, band interpolation and Boltzmann transport, 4 runs (24 atoms, 21 bands): from 10 s (36 irreducible k-points) to 16 s (430 irreducible k-points) on 4 vCPUs (AMD EPYC), summing to 56 s.", "Together these used 1.7 vCPU-hours."]}}